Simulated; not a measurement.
{"formula": "Zn2GeF6", "space_group": "P-31m", "property": "refractive index and optical absorption", "method": {"name": "r²SCAN by independent particles, moved to HSE06's gap, without excitons, local fields, phonons or spin–orbit coupling", "program": "dft", "known_error": "In our tests on 54 crystals with direct gaps over 1.2 eV, it missed the refractive index measured below the gap by 3% on average, while Abbe numbers were about a quarter too high, and absorption near the edge was often only half the measured."}, "notes": ["The onsets rest on HSE06's gap, which is too narrow in such halides, and leave out excitons, which lower a real edge and so take back part of that error. In our tests on five, that gap lay from 1.5 eV under the measured edge of absorption to 0.3 above it.", "The remaining notes are on the crystal's structure and ground state.", "The gap of a halide in r²SCAN is typically 25 to 35% too narrow, by our tests."], "values": {"refractive_index_at_long_wavelengths": 1.66, "electronic_permittivity": 2.77, "refractive_index_at_589_nm": 1.69, "birefringence_at_long_wavelengths": 0.007, "birefringence_at_589_nm": 0.005, "abbe_number": 34, "onset_of_direct_absorption_at_1_per_μm_eV": 5.35, "onset_above_band_gap_eV": 0.44, "onset_of_direct_absorption_at_10_per_μm_eV": 5.72, "direct_absorption_at_589_nm_per_μm": 0, "efficiency_of_an_ideal_solar_cell_0.5_μm_thick_by_direct_absorption_percent": 0.0}, "structure": {"cell": {"a": 5.279, "c": 4.768}, "sites": [["Zn", "2c", "1/3", "2/3", 0], ["Ge", "1b", 0, 0, 0.5], ["F", "6k", 0.351, 0, 0.2282]], "relaxed_in": "r²SCAN", "starting_structure": "a calculated one from the Alexandria database"}, "ground_state": {"method": "r²SCAN", "program": "dft", "energy_above_hull_meV_per_atom": 108, "magnetic_order": "none"}, "notes_on_the_results": {"notes": ["Every transition is moved up by 0.99 eV, which makes the least direct gap 5.35 eV, as in HSE06. The band gap in HSE06 is 4.91 eV, and without phonons nothing is absorbed between the two.", "The transition across r²SCAN's least direct gap, at A, is allowed: its Kane energy 2|p|²/m is 2.58 eV, as a mean over polarisations (0.00 across c and 7.7 along c).", "Some polarisation reaches 1 per μm at 5.35 eV, and at 5.69 eV all of them do, a spread of 0.34 eV. By axis, it is first reached at 5.69 eV across c and 5.35 eV along c.", "Up to 12 eV, the mean ε₂, smoothed, has peaks of 3.1 at 6.1 eV, 2.9 at 7.2 eV and 2.5 at 8.8 eV."]}, "run_times": {"this_property": ["HSE06 single point with band energies (9 atoms, 4×4×4 k-mesh, bands at 2 k-points): 13 s on 16 vCPUs (AMD EPYC).", "r²SCAN single point with independent-particle optics, 2 runs (9 atoms, 150 k-points): 7 s (1 k-point for the optics, 16 empty bands) and 97 s (27 empty bands) on 4 vCPUs (AMD EPYC).", "Together these used 10 vCPU-minutes."]}}